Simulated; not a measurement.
{"formula": "CaZrO3", "space_group": "R-3", "property": "surface energy and band edges", "of": {"face": "(0 1 -1 2)", "termination": "O, with O at 0.25 Å and Ca at 0.42 Å beneath it as cut"}, "method": {"name": "r²SCAN on a slab, with HSE06 for the band edges that are marked so", "program": "dft", "known_error": "In our tests on ten faces, ionisation energies were on average 0.4 eV off in HSE06 and 0.8 in r²SCAN, and up to 1.1 and 1.7 too low (MgO), and seven faces' affinities 0.3 and 0.4 eV off on average, and up to 0.9 and 1.2; the surface energy is untested."}, "notes": ["The band edges are the crystal's own, and leave out the face's states in the gap.", "The cut breaks 6.0 Ca–O (2.32 Å) and 6.0 Zr–O (2.05 Å) bonds per nm², for the two new faces together.", "The slab is bare and stoichiometric. A learned potential (PET-OMat) chose its cut and starting positions, from which r²SCAN relaxed it, with its middle held. A reconstruction may have been missed.", "The remaining notes are on the crystal's structure and ground state.", "The gap in r²SCAN is typically 20 to 30% too narrow, by our tests."], "caution": "Some of these results are doubtful; see the notes after them.", "structure": {"cell": {"a": 5.58, "c": 15.2}, "sites": [["Ca", "6c", 0, 0, 0.1387], ["Zr", "6c", 0, 0, 0.3514], ["O", "18f", 0.0214, 0.3903, 0.923]], "relaxed_in": "r²SCAN", "starting_structure": "a calculated one from the Open Quantum Materials Database", "slab": {"atoms": 50, "thickness_A": 20.4, "surface_cell": {"a": 5.58, "b": 6.0, "gamma": 90.0}}}, "values": {"surface_energy_J_per_m2": 1.18, "ionisation_energy_eV": 5.84, "electron_affinity_eV": 0.45, "ionisation_energy_hse06_eV": 6.55, "electron_affinity_hse06_eV": 0.03, "gap_at_face_eV": 4.5, "filled_surface_states_above_valence_top_eV": 0.39, "empty_surface_states_below_conduction_bottom_eV": 0.5, "tensile_surface_stress_averaged_over_directions_N_per_m": 0.1, "outer_atoms_move_out_from_slab_middle_A": {"O": -0.06}}, "ground_state": {"method": "r²SCAN", "program": "dft", "energy_above_hull_meV_per_atom": 17, "magnetic_order": "none"}, "notes_on_the_results": {"notes": ["The lowest of the face's empty states lies only 0.95 eV under the vacuum level, and so may reach well outside the face.", "The remaining notes are on the crystal's structure and ground state.", "The crystal lies 17 meV per atom above another structure of this formula, a measured one (COD 1532747) in space group Pnma."]}, "run_times": {"this_property": ["The learned potential PET-OMat, first guess at the structure, which DFT may not use (10 atoms): 9 s on 4 vCPUs (AMD EPYC).", "The learned potential PET-OMat, screening and relaxations of candidate slabs, 3 runs (at most 128 atoms): from 47 s (1 face) to 9.0 min (14 faces) on 16 vCPUs, summing to 11 min.", "r²SCAN relaxation in a fixed cell, 6 runs (cell with vacuum): from 11 s (40 atoms, 9 k-points, 3 steps) to 25 s (40 atoms, 6 k-points, 6 steps) on 16 vCPUs, summing to 97 s.", "r²SCAN single point, 7 runs: from 6 s (10 atoms, 80 k-points) to 18 s (30 atoms, 6 k-points, cell with vacuum) on 4 vCPUs (AMD EPYC), summing to 75 s.", "r²SCAN single point, 5 runs (cell with vacuum): from 10 s (30 atoms, 16 k-points) to 27 s (60 atoms, 12 k-points) on 16 vCPUs, summing to 80 s.", "r²SCAN single point with band energies, 3 runs (cell with vacuum): from 17 s (40 atoms, 16 k-points, bands at 14 k-points) to 60 s (60 atoms, 12 k-points, bands at 29 k-points) on 16 vCPUs (AMD EPYC), summing to 2.0 min.", "r²SCAN single point with band energies, 2 runs (10 atoms, bands at 1 k-point): 3 s (50 k-points) and 4 s (4×4×4 k-mesh) on 4 vCPUs (AMD EPYC).", "HSE06 single point with band energies (10 atoms, 50 k-points, bands at 3 k-points): 11 s on 16 vCPUs (AMD EPYC).", "HSE06 single point, 3 runs (cell with vacuum): from 27 s (30 atoms, 9 k-points) to 43 s (40 atoms, 6 k-points) on 16 vCPUs (AMD EPYC), summing to 97 s.", "Together these used 4.8 vCPU-hours.", "These runs were for 3 cuts of its faces together."]}}